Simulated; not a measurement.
{"formula": "BaYMnSe4", "space_group": "P-1", "property": "magnetic ordering temperature, exchange couplings and magnons", "method": {"name": "r²SCAN linear response, with a classical Monte Carlo", "program": "The DFT code and UppASD 6.0.2", "known_error": "On insulators it came within a fifth of the measured ordering temperature for 10 of 16 in our first test, but within a quarter for only 3 of 11 in a second, where it gave 0.5 to 5 times the measured one."}, "notes": ["The spins are turned slightly, with all the electrons free to relax, and the energy is mapped on E = −Σ J e·e over pairs of unit vectors, so a positive J favours parallel spins.", "The response is on a k-mesh of 45 points, with 292 empty bands and a smearing of 0.05 eV.", "The Curie–Weiss temperature is much rougher than an ordering temperature, and can have the wrong sign where couplings compete.", "A coupling's neighbours are the number of such pairs that an atom of its first site has, on average.", "With the same couplings, quantum spins S would have mean-field and Curie–Weiss temperatures (S + 1)/S times as large as these classical ones.", "For Cr, Mn, Fe and Ni, r²SCAN's couplings are about 1.1 to 1.7 times too strong (judging by Alaei et al., arXiv:2504.15764). Classical spins order too low, which partly hides that in the temperature.", "The remaining notes are on the crystal's structure and ground state.", "Without a U, the gap in r²SCAN+rVV10 of a compound with moments on an open d shell can be several times too narrow.", "r²SCAN+rVV10 can choose the wrong magnetic order, or give one to a crystal that really has none."], "caution": "Some of these results are doubtful; see the notes after them.", "values": {"neel_temperature_K": 109, "mean_field_temperature_K": 242, "curie_weiss_temperature_K": -285, "model_keeps_the_order": true, "magnon_bandwidth_meV": null, "mean_spins_with_what_they_induce_μB": {"Mn": 4.62}, "chief_couplings": [{"pair": "Mn–Mn", "distance_Å": 4.92, "neighbours": 1, "spins": "parallel", "J_meV": -5.6}, {"pair": "Mn–Mn", "distance_Å": 5.23, "neighbours": 1, "spins": "opposed", "J_meV": -7.4}, {"pair": "Mn–Mn", "distance_Å": 6.17, "neighbours": 2, "spins": "opposed", "J_meV": -24.6}, {"pair": "Mn–Mn", "distance_Å": 6.17, "neighbours": 1, "spins": "opposed", "J_meV": 0.5}, {"pair": "Mn–Mn", "distance_Å": 6.19, "neighbours": 1, "spins": "parallel", "J_meV": 0.8}, {"pair": "Mn–Mn", "distance_Å": 7.08, "neighbours": 2, "spins": "opposed", "J_meV": -5.4}, {"pair": "Mn–Mn", "distance_Å": 8.2, "neighbours": 1, "spins": "parallel", "J_meV": -0.6}]}, "structure": {"cell": {"a": 6.173, "b": 7.076, "c": 8.938, "alpha": 107.71, "beta": 90.03, "gamma": 91.77}, "sites": [["Ba", "2i", 0.2494, 0.2446, 0.4418], ["Y", "2i", 0.2299, 0.2415, 0.9378], ["Mn", "2i", 0.2611, 0.744, 0.8227], ["Se", "2i", 0.0126, 0.521, 0.2226], ["Se", "2i", 0.243, 0.9414, 0.0953], ["Se", "2i", 0.2523, 0.9326, 0.6363], ["Se", "2i", 0.4869, 0.5215, 0.2168]], "relaxed_in": "r²SCAN+rVV10", "starting_structure": "a calculated one from the Alexandria database"}, "ground_state": {"method": "r²SCAN+rVV10", "program": "dft", "energy_above_hull_meV_per_atom": 89, "magnetic_order": "antiferromagnetic"}, "notes_on_the_results": {"notes": ["In this calculation it is an insulator.", "All of one atom's couplings add up to: Mn +62.2 meV. In such a sum each counts as positive where it favours this order. The model fades them out between 7 and 14 Å, and each sum is of the faded ones, though the chief couplings are given whole. In the model, parallel spins lie 68 meV per spin above this order, with the structure held.", "Cooled in UppASD, the model ends in another collinear order, 0.18 meV per spin below this order. That gain is only 0.6% of the cooled state's energy. In that state the Mn–Mn pairs at 8.20 Å that are parallel in this order have a mean cosine of −1.00, and the Mn–Mn pairs at 8.38 Å that are opposed in this order have a mean cosine of +1.00. It differs only in how its layers are stacked, so it counts as the same.", "In one direction its order has next to no stiffness, since its layers or chains are hardly coupled or since couplings cancel, and a lone layer or chain of such spins never quite orders. So the Monte Carlo's figure is only an estimate: the temperature at which the order spreads across the finite sample that was simulated, or across one of its layers. Whether and where the real crystal orders would depend on its anisotropy and on quantum fluctuations, which are left out.", "Since this order isn't stable in the model, it has no magnons.", "The remaining notes are on the crystal's structure and ground state.", "The crystal's relaxation began in space group P2_1/m with 14 atoms in the primitive cell, and didn't keep that symmetry."]}, "run_times": {"this_property": ["r²SCAN single point (28 atoms, 3×3×3 k-mesh, spin-polarised, light settings): 13 s on 16 vCPUs (AMD EPYC).", "r²SCAN single point with exchange couplings (28 atoms, 45 k-points, spin-polarised): 11 min on 32 vCPUs (AMD EPYC).", "UppASD, classical Heisenberg Monte Carlo temperature scan with the model's ground state (4 spins and 110 couplings per cell, supercells of some thousands of spins): 97 s on 16 vCPUs (AMD EPYC).", "Together these used 6.5 vCPU-hours."]}}